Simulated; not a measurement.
{"formula": "Pd2InSn", "space_group": "Imma", "property": "relaxed structure and formation energy", "method": {"name": "r²SCAN", "program": "dft", "known_error": "On alloys and other crystals with few anions or none in our tests, it missed measured formation enthalpies by 0.05 eV per atom and volumes by 1.5% on average. Its competing phases and elements may have used any of our builds. Put on one zero, their energies agreed within 0.13 meV per atom in nine of ten, but about one magnetic run in fifty ended in another state."}, "notes": ["A learned potential took the relaxation's first steps, and DFT finished it. No distortion of lower symmetry was looked for, except any that an order of spins or orbitals brings, so the crystal may be unstable against one.", "The values with spin–orbit coupling rest on a further run, with no atom moved. All the others leave it out.", "The hull is built from a list of measured and predicted phases of these elements, in the same method. Most of those were relaxed by a learned potential and then loosely by DFT, which in a few left the potential's cell as it was.", "In our tests the cohesive energies of 22 transition metals missed by 0.4 eV per atom on average, and a compound carries its elements' errors in proportion.", "The states at the Fermi level are averaged over about 0.1 eV.", "A label such as Pd1 counts that element's sites, in the structure's order.", "The formation energy is relative to fcc Pd (ferromagnetic in r²SCAN, unlike the real metal; the moments lower that metal by about 10 meV per Pd atom), tetragonal In and grey Sn.", "r²SCAN puts grey tin, the reference for Sn, about 0.1 eV per atom too far below white tin, the metal (against the real difference in Mehl et al., arXiv:2010.07168). So a metal's formation energy can be about 0.1 eV too high for each Sn atom, as our fit to measured intermetallics also finds, with a wide scatter. That changes its energy above the hull only where elemental Sn is a competing phase."], "values": {"formation_energy_eV_per_atom": -0.469, "energy_above_hull_meV_per_atom": 69, "cohesive_energy_eV_per_atom": 3.93, "band_gap_eV": 0.0, "states_at_fermi_level_per_eV_per_atom": 0.28, "unenhanced_sommerfeld_coefficient_mJ_per_K2_per_mol_of_atoms": 0.65, "density_g_per_cm3": 9.91, "volume_Å3_per_atom": 18.71, "magnetic_order": "none", "formation_energy_with_spin_orbit_eV_per_atom": -0.464, "band_gap_with_spin_orbit_eV": 0.0, "states_at_fermi_level_with_spin_orbit_per_eV_per_atom": 0.28, "dimensions_of_bonding": 3, "is_polar": false, "nearest_neighbours_Å": {"Pd–Sn": 2.69, "Pd–In": 2.73}, "neighbours": {"Pd1": "3 Sn (1 at 2.69 and 2 at 2.76 Å), 3 In (2 at 2.77 and 1 at 2.84 Å) and 4 Pd (2 at 3.12 and 2 at 3.13 Å)", "Pd2": "3 In (1 at 2.73 and 2 at 2.77 Å), 3 Sn (2 at 2.76 and 1 at 2.86 Å) and 4 Pd (2 at 3.13 and 2 at 3.14 Å)", "In": "6 Pd (1 at 2.73, 4 at 2.77 and 1 at 2.84 Å), 2 In at 3.19 Å and 2 Sn at 3.21 Å", "Sn": "6 Pd (1 at 2.69, 4 at 2.76 and 1 at 2.86 Å), 2 In at 3.21 Å and 2 Sn at 3.23 Å"}, "lowest_mixture_of_other_formulas": [{"formula": "PdSn", "space_group": "Pnma", "share_of_atoms": 0.5, "formation_energy_eV_per_atom": -0.503, "structure_is_from": "the Materials Project"}, {"formula": "Pd13In9", "space_group": "P-3m1", "share_of_atoms": 0.262, "formation_energy_eV_per_atom": -0.588, "structure_is_by_analogy": true}, {"formula": "Pd2In3", "space_group": "P-3m1", "share_of_atoms": 0.238, "formation_energy_eV_per_atom": -0.556, "structure_is_from": "the Materials Project"}], "energy_above_that_mixture_meV_per_atom": 69}, "structure": {"cell": {"a": 5.191, "b": 5.185, "c": 11.122}, "sites": [["Pd", "4e", 0, 0.25, 0.0783], ["Pd", "4e", 0, 0.25, 0.5795], ["In", "4e", 0, 0.25, 0.3337], ["Sn", "4e", 0, 0.25, 0.8365]], "relaxed_in": "r²SCAN", "before_relaxation": {"source": "a calculated one from the Alexandria database", "space_group": "Imma", "cell": {"a": 5.234, "b": 5.235, "c": 11.207}, "sites": [["Pd", "4e", 0, 0.25, 0.0775], ["Pd", "4e", 0, 0.25, 0.5789], ["In", "4e", 0, 0.25, 0.3335], ["Sn", "4e", 0, 0.25, 0.836]]}}, "notes_on_the_results": {"notes": ["Another structure of this formula, one from Alexandria in space group P2_1/c, lies 45 meV per atom below the crystal. That structure has a formation energy of −0.514 eV per atom and 18.9 Å³ per atom, and is listed with 16 atoms in its primitive cell. On its own mesh of k-points, that structure's gap is zero in r²SCAN.", "No lower state came from starting with parallel spins."]}, "run_times": {"relaxation_and_ground_state": ["The learned potential PET-MAD, first guess at the structure, which DFT may not use (8 atoms): 13 s on 4 vCPUs (AMD EPYC).", "r²SCAN single point, 5 runs (8 atoms): from 9 s to 13 s (both of those: 200 k-points, spin-polarised, light settings) on 4 vCPUs, summing to 56 s.", "r²SCAN relaxation, 2 runs (8 atoms, 4 steps): 4 s (245 k-points) and 15 s (600 k-points) on 16 vCPUs.", "r²SCAN single point with band energies (8 atoms, 288 k-points, bands at 258 k-points): 17 s on 16 vCPUs (Intel Xeon).", "r²SCAN single point with density of states (8 atoms, 128 k-points, 1,024-point k-mesh for the density of states): 22 s on 4 vCPUs (Intel Xeon).", "r²SCAN+SOC single point with density of states (8 atoms, 128 k-points, 1,024-point k-mesh for the density of states): 24 s on 16 vCPUs (Intel Xeon).", "Together these used 22 vCPU-minutes."]}}